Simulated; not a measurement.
{"formula": "NiPdGe", "space_group": "P4/nmm", "property": "Seebeck coefficient against doping and temperature", "of": {"carriers": "holes"}, "method": {"name": "Boltzmann equation at a constant relaxation time, on HSE06's bands with spin–orbit coupling, as our own script fitted them to its levels and r²SCAN's", "program": "The DFT code and BoltzTraP2 26.3.1", "known_error": "In our tests on five undoped semimetals at 300 K, it had the wrong sign in two, and missed the measured coefficients by 8 to 79 μV/K, while it gave another, Fe₂VAl, a false gap of about 1 eV. In later tests with the DFT code on ScAs and WSi₂, whose bands overlap by over 1 eV, it had the right signs, and missed their small coefficients by up to 7 μV/K. Our only test on a doped crystal whose bands overlap by over 0.1 eV in r²SCAN was Cu₃SbSe₄, which is really a semiconductor, and there it missed measured coefficients by up to 370 μV/K."}, "notes": ["Each mass is that of one parabolic band with as many holes and the same conductivity or Seebeck coefficient. Those are of the holes alone, and count the undoped crystal's own among them.", "The values without an axis are for grains of all orientations side by side.", "While one sign of carrier conducts, the coefficient depends on how the relaxation time changes with energy, and not on its length. The second set of values has scattering in proportion to the density of states, which in doped crystals missed measurements by more, nearly always falling short, and sometimes had the wrong sign. Among undoped semimetals it had the measured sign in CoSi, NbP, NbAs, TaAs and ScAs, but on r²SCAN's bands not in Fe₂VAl.", "Doping only moves the Fermi level in the static crystal's bands, which is crude at 10²¹ per cm³. Phonon drag and polarons are left out, and whether the crystal can be so doped or so heated isn't calculated."], "caution": "Some of these results are doubtful; see the notes after them.", "structure": {"origin_choice": 2, "cell": {"a": 3.609, "c": 6.214}, "sites": [["Ni", "2a", 0.75, 0.25, 0], ["Pd", "2c", 0.25, 0.25, 0.3604], ["Ge", "2c", 0.25, 0.25, 0.7561]], "relaxed_in": "r²SCAN", "starting_structure": "a calculated one from the Materials Project"}, "values": {"seebeck_coefficient_microvolt_per_K": null}, "ground_state": {"method": "r²SCAN", "program": "dft", "energy_above_hull_meV_per_atom": 0, "magnetic_order": "none"}, "notes_on_the_results": {"notes": ["The fit to HSE06's levels misses by more than our check allows. The interpolation puts a band edge 44 meV beyond every calculated level, which is more than our check allows. So the figures are only a guide, and aren't counted as this crystal's values.", "The bands are r²SCAN's, corrected by a fit to HSE06's own levels at 66 k-points. Near the edges the fit misses a point that is left out of it by about 54 meV, on average.", "The bands have an overlap of 2.11 eV, against an overlap of 1.71 eV in r²SCAN with spin–orbit coupling. A narrow gap or an overlap can change much with the method, and these results with it.", "Within 0.3 eV of their top, the valence bands have maxima at Z (one valley). Near the conduction band's bottom the fit misses one of HSE06's own levels by 60 meV. Valleys with a barrier of under 15 meV between them count as one.", "BoltzTraP2 interpolated the bands from 833 k-points that symmetry leaves distinct, and misses further points in and around the overlap by about 10 meV.", "If the real crystal has a gap, even HSE06 may leave it too narrow or closed, since the structure was relaxed without one, which can move the bonds that set it.", "The undoped crystal's own electrons and holes change the coefficient by 10 μV/K or more up to 10²¹ per cm³ at 300 K, up to 10²¹ at 600 K and up to 10²¹ at 900 K, and the second set's often at heavier doping and lower temperature too. Those values, of which some even have their sign reversed, hang on the overlap, and on giving electrons and holes the same relaxation time.", "The undoped values hang on the overlap, and the coefficient above all on the assumption that electrons and holes have the same relaxation time.", "No doping that was calculated gives the coefficient the carriers' own sign, so they have no power factor.", "The remaining notes are on the crystal's structure and ground state.", "Learned potentials relaxed some other structures of this formula and put them higher, and DFT didn't calculate them, so one may still be lower."]}, "run_times": {"this_property": ["r²SCAN+SOC single point with band energies, 11 runs (6 atoms, 640 k-points): from 10 s (bands at 8 k-points) to 22 s (bands at 138 k-points) on 16 vCPUs (AMD EPYC), summing to 3.1 min.", "Gaussian-process model of a hybrid's correction to the bands, 5 runs: 1 to 2 s each on 4 vCPUs (Intel Xeon), summing to 7 s.", "HSE06+SOC single point with band energies, 4 runs (6 atoms, 75 k-points, light settings): from 4.0 min (bands at 12 k-points) to 5.8 min (bands at 18 k-points) on 16 vCPUs (AMD EPYC), summing to 19 min.", "BoltzTraP2, band interpolation and Boltzmann transport (6 atoms, 10 bands, 833 irreducible k-points): 44 s on 4 vCPUs (Intel Xeon).", "BoltzTraP2, band interpolation and search for valleys (6 atoms, 10 bands, 833 irreducible k-points): 36 s on 4 vCPUs (Intel Xeon).", "Together these used 6.0 vCPU-hours."]}}